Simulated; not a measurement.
{"formula": "Rb2PuSi3O9", "space_group": "P6_3/m", "property": "band gap", "method": {"name": "HSE06, without phonons or spin–orbit coupling", "program": "dft", "known_error": "We have no test on such magnets, and in our tests on four magnetic dioxides of actinides HSE06 missed the measured gap by 0.3 eV on average."}, "notes": ["Spin–orbit coupling, which is left out, splits a partly filled f shell, and may change this gap markedly.", "The remaining notes are on the crystal's structure and ground state.", "A partly filled 5f shell has several states in r²SCAN, and a calculation can end in one that is up to 0.1 eV per atom above the lowest, with another gap and another ranking of the magnetic orders.", "r²SCAN puts the filled 5f levels of plutonium too high and the empty ones too low, so the real gap may be much wider than r²SCAN's, as it was by 1.5 to 2 eV in our tests of three dioxides.", "r²SCAN can choose the wrong magnetic order, or give one to a crystal that really has none."], "caution": "The crystal's structure or ground state is in some doubt; see the notes after the results.", "values": {"band_gap_eV": 3.52, "gap_type": "direct", "valence_top_at": "Γ", "conduction_bottom_at": "Γ", "least_direct_gap_eV": 3.52, "band_gap_with_spin_orbit_eV": null}, "structure": {"cell": {"a": 7.176, "c": 10.635}, "sites": [["Rb", "4f", "1/3", "2/3", 0.0578], ["Pu", "2b", 0, 0, 0], ["Si", "6h", 0.3942, 0.1327, 0.25], ["O", "6h", 0.4919, 0.395, 0.25], ["O", "12i", 0.0286, 0.7627, 0.6218]], "relaxed_in": "r²SCAN", "starting_structure": "a guess, made by putting other elements into another crystal's structure, and relaxing or resizing it with learned potentials"}, "ground_state": {"method": "r²SCAN", "program": "dft", "energy_above_hull_meV_per_atom": 0, "band_gap_eV": 1.38, "band_gap_with_spin_orbit_eV": 1.44, "magnetic_order": "ferromagnetic", "kind_of_order_is_decided_in_this_method": false}, "notes_on_the_results": {"notes": ["Both edges belong to the majority spin.", "HSE06 with spin–orbit coupling isn't set up here for magnets. The change that the coupling makes in r²SCAN would leave a gap of 3.58 eV, but what it does to this partly filled shell there needn't hold in HSE06.", "The remaining notes are on the crystal's structure and ground state.", "The ground state's moments on plutonium are the spins alone, without the orbital moments that spin–orbit coupling brings. The real moments on plutonium, and their order, may be quite different, or they may vanish.", "The magnetic order is undecided, since the lowest states are too close to rank with confidence."]}, "run_times": {"this_property": ["HSE06 single point with band energies, 2 runs (30 atoms, 18 k-points, bands at 2 k-points, spin-polarised): 10 to 11 min each on 16 vCPUs (Intel Xeon).", "PBEsol+U single point, 2 runs (30 atoms, 2×2×2 k-mesh, spin-polarised): 27 to 51 s each on 4 vCPUs (Intel Xeon).", "PBEsol+U search for the lowest filling of the orbitals (30 atoms, 2×2×2 k-mesh, spin-polarised, light settings): 4.3 min on 4 vCPUs (Intel Xeon).", "Together these used 6.0 vCPU-hours."]}}